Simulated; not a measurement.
{"formula": "Sc2Au2Ga", "space_group": "P4/mbm", "property": "plasma frequency and Fermi velocity", "method": {"name": "r²SCAN", "program": "The DFT code and BoltzTraP2 26.3.1", "known_error": "In our tests on 28 metals, its plasma frequencies missed the measured ones by 13% in the median and were mostly too high, most of all in the magnets Fe and FeSn, at 1.7 and 2.6 times the measured."}, "notes": ["BoltzTraP2 interpolated the bands from 1782 irreducible k-points. The sums over the Fermi surface are at 300 K, without spin–orbit coupling. The plasma frequency is Drude's, unscreened. All electrons are taken to have one mean free path λ, which isn't calculated. Correlations that make electrons heavier are left out."], "structure": {"cell": {"a": 7.451, "c": 3.493}, "sites": [["Sc", "4g", 0.1675, 0.6675, 0], ["Au", "4h", 0.3668, 0.8668, 0.5], ["Ga", "2b", 0, 0, 0.5]], "relaxed_in": "r²SCAN", "starting_structure": "a calculated one from the Alexandria database"}, "values": {"plasma_frequency_eV": 4.17, "rms_fermi_velocity_1e5_m_per_s": 4.69, "resistivity_times_mean_free_path_1e-16_ohm_m2": 14.6, "lowest_plasma_frequency_eV": 2.99, "highest_plasma_frequency_eV": 5.86, "resistivity_times_mean_free_path_along_best_axis_1e-16_ohm_m2": 8.06, "resistivity_times_mean_free_path_along_worst_axis_1e-16_ohm_m2": 24.7}, "ground_state": {"method": "r²SCAN", "program": "dft", "energy_above_hull_meV_per_atom": 86, "magnetic_order": "none"}, "notes_on_the_results": {"notes": ["The plasma frequency is 2.99 eV in the ab plane and 5.86 along c, with a root mean square of 4.17. On their own k-mesh, these sums have 0.59 states per eV and atom at the Fermi level.", "The resistivity times λ is 24.7 × 10⁻¹⁶ Ω m² in the ab plane and 8.06 along c, with a harmonic mean of 14.6."]}, "run_times": {"this_property": ["r²SCAN single point with band energies (10 atoms, 224 k-points, bands at 54 k-points): 28 s on 4 vCPUs (Intel Xeon).", "r²SCAN single point with band energies, 9 runs (10 atoms, 224 k-points): from 8 s (bands at 120 k-points) to 50 s (bands at 891 k-points) on 16 vCPUs, summing to 3.2 min.", "BoltzTraP2, band interpolation and Boltzmann transport, 5 runs (10 atoms, 8 bands): from 6 s (54 irreducible k-points) to 27 s (1,782 irreducible k-points) on 4 vCPUs (AMD EPYC), summing to 55 s.", "Together these used 57 vCPU-minutes."]}}